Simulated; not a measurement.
{"material": "amorphous SiO₂/largely crystalline HfO₂ with an oxide layer of 75% Dy and 25% Al", "family": "dipole layers between amorphous silica and largely crystalline hafnia", "design": {"dopant": "Dy", "codopant": "Al", "share": 25}, "added_cations_1e14_per_cm2": {"Al": 1.81, "Dy": 5.44}, "method": "Learned potentials made this structure. NEP89 quenched the two films, and PET-MAD relaxed them, and then, with every mass set to 25 u, melted the middle of the stack at 5000 K, held it at 3200 K for 4.5 ps, cooled it to 1400 K in 9 ps and then to 100 K, and relaxed it. r²SCAN in our DFT code at 500 eV (PAW, Γ point, dipole correction) then relaxed it for up to 12 steps, towards 0.12 eV/Å. Atoms tagged 0 stayed where the potentials put them, and those tagged 2 moved as one body. The undoped stacks' and crystalline oxides' values were calculated beforehand in our DFT code, with the same PAW files. A threshold shift is the vacuum step of a blank, which is the same stack with a layer of HfO₂, less this stack's. The learned potential is poor for open 4f shells, so it melted Y in place of Dy, and only the DFT relaxation tells the two apart. There Dy is trivalent, with its 4f electrons held in the core, so their levels are left out of the gap.", "check_against_measurements": "This method missed its check: for six elements, differences between mean shifts were 0.32 V off, where 0.25 was allowed and predicting no change gives 0.44. That supports a large change's direction, and not its size. The other quantities are unchecked. Measured with Al alone, in other stacks: +40 mV for each 10¹⁴/cm² (Suarez-Segovia et al., IEEE Electron Device Letters), and +0.12 V for 0.56 nm of its oxide (Zheng et al., IEEE Transactions on Electron Devices, 2022). Measured with Dy alone, in other stacks: about −0.25 V from a 1 nm cap, of which an unknown share reached the interface (Van Elshocht et al., Journal of Vacuum Science and Technology B 27, 209, 2009).", "limits": "There is no silicon channel, gate metal or fixed charge, and the layer was put at the interface by hand. The potentials have no explicit long-range electrostatics. PET-MAD's energies favour large dipoles more than r²SCAN's do, so it probably exaggerates differences between layers. The slab's free faces can set its gap. The melt's height is fixed by an assumed volume for each oxide, which the added thickness mostly repeats.", "note": "This is one small glass. Its step scatters from glass to glass by 0.6 to 1.2 V, depending on the layer, so only the mean of many is a prediction. A state's shares are as our DFT code divides it among the atoms, and another division would give other shares.", "caution": "Some of these results are doubtful; see the notes after them.", "zero_of_the_shifts": "The blank only adds HfO₂ to HfO₂, which should shift nothing, yet its vacuum step lies 0.26 ± 0.05 V from that of the stack with no layer, for an unknown cause. So the zero of these shifts is unsure by about that much, and those from the blank were mostly more negative than the measured ones.", "threshold_shift_of_all_cells_V": {"mean": -0.287, "standard_error": 0.082, "cells": 128, "mean_from_the_stack_with_no_layer": -0.023}, "r2SCAN": {"vacuum_step_hafnia_less_silica_eV": -0.918, "slab_gap_eV": 4.52, "highest_filled_state_shares": {"O": 0.95, "Si": 0.0, "Hf": 0.05, "Dy": 0.0, "Al": 0.0}, "lowest_empty_state_shares": {"O": 0.4, "Si": 0.0, "Hf": 0.6, "Dy": 0.0, "Al": 0.0}, "threshold_shift_V": -0.69, "largest_force_left_eV_per_angstrom": 0.091, "dopants": {"Al": {"effective_coordination_number": 3.84, "oxygen_bond_angstrom": 1.765, "share_of_its_oxygens_on_Si": 0.57, "share_of_its_oxygens_on_Hf": 0.29}, "Dy": {"effective_coordination_number": 5.33, "oxygen_bond_angstrom": 2.266, "share_of_its_oxygens_on_Si": 0.43, "share_of_its_oxygens_on_Hf": 0.61}}, "Si_O_Si_bridges": 42, "oxygens_on_one_Si": 12, "O_O_bonds": 0}, "structure_from_the_learned_potentials": {"cell_angstrom": [10.5, 10.5, 29.0], "elements": "O O O Si O Si O Si O O O Si Si O Si O Si O O Si O O O Si Si O O O Si Si O Si O Si O Si O Si O Si O O Si O Si O O O O Si O O O O O O O O O O Si O Si O Si O O O O O Si O Hf Hf O Hf O O O O O O Hf O Hf Hf O Hf O Hf O O O O O Hf Hf Hf O O Hf O Hf O O O O Hf Hf O O O Hf O O O Hf O O Hf O O O Hf O O O O O O Hf O Hf O O O Hf O O Hf O O Hf O Dy Dy O Al O O O O Dy Al O O O O O Dy O Dy O Dy", "tags": "11101001101000111110100100000011100101010110010010110101001111001000111022211212212212111122111211121212112121212212112221222121211121221212122111111111111111111111", "positions_angstrom": [[2.493, 5.772, 9.955], [5.536, 0.594, 12.772], [4.863, 0.347, 10.016], [3.048, 6.274, 8.54], [5.72, 6.401, 10.227], [3.704, 4.766, 6.075], [3.866, 1.414, 7.585], [5.98, 0.778, 11.206], [1.414, 7.209, 11.98], [5.513, 8.206, 5.46], [6.279, 2.374, 10.98], [8.765, 9.824, 6.393], [5.03, 0.634, 8.402], [2.208, 0.648, 5.636], [1.714, 8.873, 11.905], [5.989, 7.262, 12.801], [5.751, 7.504, 9.052], [8.633, 8.243, 11.794], [8.846, 1.841, 9.776], [8.962, 6.721, 6.584], [3.838, 6.197, 12.14], [8.94, 5.704, 7.864], [10.147, 10.12, 5.548], [2.372, 5.946, 11.539], [7.987, 1.631, 8.379], [7.657, 6.452, 5.613], [0.04, 3.918, 9.021], [5.44, 9.821, 7.51], [5.764, 9.775, 5.904], [8.961, 4.293, 8.66], [0.593, 9.43, 12.972], [5.394, 6.142, 11.756], [0.769, 1.18, 9.406], [3.611, 1.467, 5.985], [2.461, 5.691, 5.472], [6.556, 6.694, 14.246], [8.666, 0.412, 7.582], [0.877, 3.438, 12.701], [1.766, 6.825, 7.719], [0.55, 10.047, 9.229], [6.324, 6.992, 7.657], [7.99, 4.37, 10.024], [3.953, 5.875, 15.514], [6.371, 1.542, 8.452], [6.106, 6.777, 6.052], [1.51, 2.307, 13.6], [8.414, 3.063, 7.73], [5.112, 5.533, 5.649], [1.525, 9.341, 10.348], [1.471, 6.856, 6.11], [6.931, 8.503, 9.586], [9.538, 9.519, 9.64], [4.819, 0.511, 5.308], [1.863, 4.56, 12.129], [8.879, 8.308, 6.989], [6.071, 4.703, 11.98], [3.632, 4.993, 7.695], [3.628, 3.132, 5.662], [3.116, 9.242, 12.573], [0.108, 2.794, 11.442], [8.168, 9.119, 10.538], [6.628, 8.049, 15.137], [1.202, 9.896, 6.055], [1.726, 8.403, 5.575], [7.165, 3.691, 11.278], [1.096, 9.805, 7.659], [4.09, 7.516, 8.738], [7.354, 10.024, 5.576], [7.38, 10.482, 11.012], [4.308, 5.429, 17.049], [10.38, 2.44, 9.89], [10.402, 6.494, 5.842], [4.167, 9.365, 23.258], [9.424, 9.36, 23.27], [5.314, 0.612, 23.692], [2.954, 9.142, 19.453], [8.273, 0.6, 17.585], [0.388, 2.36, 21.873], [1.727, 7.592, 20.067], [5.639, 5.864, 21.873], [5.31, 4.115, 23.687], [4.413, 9.79, 18.15], [4.163, 5.861, 23.257], [8.17, 2.36, 21.687], [4.306, 0.922, 16.917], [1.505, 0.612, 22.155], [6.791, 4.007, 20.016], [0.682, 0.519, 18.184], [7.592, 3.145, 17.755], [7.91, 5.79, 19.526], [0.39, 9.362, 21.875], [8.165, 5.864, 21.686], [1.94, 0.578, 19.973], [10.061, 2.263, 18.575], [1.652, 4.024, 19.907], [1.5, 7.611, 22.151], [5.608, 3.93, 17.898], [3.156, 2.464, 19.542], [7.251, 7.656, 20.077], [2.874, 0.617, 23.63], [9.037, 2.248, 16.472], [0.067, 7.606, 23.685], [2.888, 5.902, 19.469], [5.309, 7.612, 23.688], [3.948, 7.522, 15.553], [3.251, 0.156, 15.327], [8.128, 0.612, 23.648], [7.765, 9.813, 16.074], [4.164, 2.361, 23.26], [7.214, 0.693, 20.07], [2.913, 5.858, 21.668], [0.305, 6.617, 15.318], [1.501, 4.11, 22.153], [2.918, 9.373, 21.67], [4.126, 4.282, 19.366], [5.645, 9.365, 21.878], [8.179, 2.476, 19.553], [6.583, 5.77, 18.047], [2.87, 4.113, 23.626], [9.422, 2.358, 23.27], [0.385, 5.859, 21.87], [9.28, 4.224, 19.905], [8.124, 7.612, 23.643], [6.755, 4.112, 22.169], [0.067, 4.109, 23.687], [4.894, 2.009, 18.697], [2.917, 2.36, 21.669], [5.838, 0.1, 15.648], [2.871, 7.614, 23.62], [9.917, 9.502, 18.901], [8.021, 9.481, 19.407], [4.14, 7.435, 19.247], [9.419, 5.858, 23.269], [8.269, 0.996, 14.995], [8.124, 4.111, 23.643], [8.174, 9.37, 21.687], [0.166, 4.444, 18.475], [0.071, 0.609, 23.69], [0.225, 0.972, 16.284], [6.759, 0.613, 22.172], [7.239, 8.732, 17.72], [5.644, 2.362, 21.879], [6.754, 7.613, 22.17], [10.421, 4.366, 13.756], [1.313, 0.432, 14.485], [0.207, 7.682, 17.256], [9.451, 8.855, 15.562], [8.622, 4.372, 13.892], [5.21, 2.696, 16.218], [8.046, 6.054, 13.991], [1.744, 9.281, 17.83], [5.444, 5.586, 14.736], [4.606, 9.31, 14.12], [0.905, 4.988, 15.294], [0.059, 3.918, 16.494], [7.996, 3.502, 15.223], [1.571, 5.871, 17.958], [2.468, 1.727, 17.777], [8.066, 3.364, 12.582], [5.381, 7.606, 17.459], [2.639, 5.103, 15.005], [6.442, 2.029, 14.432], [9.492, 6.191, 18.335], [9.75, 7.764, 13.654]]}, "structure_after_r2SCAN": {"cell_angstrom": [10.5, 10.5, 29.0], "elements": "O O O Si O Si O Si O O O Si Si O Si O Si O O Si O O O Si Si O O O Si Si O Si O Si O Si O Si O Si O O Si O Si O O O O Si O O O O O O O O O O Si O Si O Si O O O O O Si O Hf Hf O Hf O O O O O O Hf O Hf Hf O Hf O Hf O O O O O Hf Hf Hf O O Hf O Hf O O O O Hf Hf O O O Hf O O O Hf O O Hf O O O Hf O O O O O O Hf O Hf O O O Hf O O Hf O O Hf O Dy Dy O Al O O O O Dy Al O O O O O Dy O Dy O Dy", "tags": "11101001101000111110100100000011100101010110010010110101001111001000111022211212212212111122111211121212112121212212112221222121211121221212122111111111111111111111", "positions_angstrom": [[2.501, 5.75, 9.933], [5.608, 0.512, 12.682], [4.858, 0.319, 9.998], [3.048, 6.274, 8.54], [5.723, 6.303, 10.152], [3.704, 4.766, 6.075], [3.866, 1.414, 7.585], [6.014, 0.743, 11.134], [1.453, 7.169, 11.933], [5.513, 8.206, 5.46], [6.279, 2.346, 10.938], [8.765, 9.824, 6.393], [5.03, 0.634, 8.402], [2.208, 0.648, 5.636], [1.764, 8.836, 11.809], [6.078, 7.207, 12.694], [5.744, 7.474, 9.049], [8.637, 8.215, 11.743], [8.854, 1.848, 9.769], [8.962, 6.721, 6.584], [3.889, 6.227, 12.098], [8.94, 5.704, 7.864], [10.147, 10.12, 5.548], [2.43, 5.914, 11.513], [7.987, 1.631, 8.379], [7.657, 6.452, 5.613], [0.04, 3.918, 9.021], [5.44, 9.821, 7.51], [5.764, 9.775, 5.904], [8.961, 4.293, 8.66], [0.601, 9.419, 12.787], [5.431, 6.087, 11.694], [0.774, 1.153, 9.385], [3.611, 1.467, 5.985], [2.461, 5.691, 5.472], [6.73, 6.634, 14.1], [8.666, 0.412, 7.582], [1.021, 3.363, 12.605], [1.766, 6.825, 7.719], [0.565, 10.022, 9.211], [6.324, 6.992, 7.657], [7.971, 4.384, 9.991], [4.135, 5.813, 15.39], [6.371, 1.542, 8.452], [6.106, 6.777, 6.052], [1.703, 2.223, 13.446], [8.414, 3.063, 7.73], [5.112, 5.533, 5.649], [1.595, 9.284, 10.252], [1.471, 6.856, 6.11], [6.907, 8.472, 9.597], [9.563, 9.482, 9.608], [4.819, 0.511, 5.308], [2.009, 4.486, 12.047], [8.879, 8.308, 6.989], [6.072, 4.641, 11.948], [3.632, 4.993, 7.695], [3.628, 3.132, 5.662], [3.13, 9.235, 12.537], [0.163, 2.761, 11.396], [8.186, 9.09, 10.492], [6.843, 7.996, 14.963], [1.202, 9.896, 6.055], [1.726, 8.403, 5.575], [7.169, 3.659, 11.222], [1.096, 9.805, 7.659], [4.09, 7.516, 8.738], [7.354, 10.024, 5.576], [7.427, 10.488, 10.893], [4.449, 5.382, 16.946], [10.396, 2.423, 9.856], [10.402, 6.494, 5.842], [4.447, 9.215, 22.936], [9.704, 9.21, 22.948], [5.594, 0.462, 23.37], [3.209, 9.005, 19.16], [8.534, 0.524, 17.34], [0.668, 2.21, 21.551], [1.984, 7.438, 19.718], [5.919, 5.714, 21.551], [5.59, 3.965, 23.365], [4.678, 9.663, 17.884], [4.443, 5.712, 22.935], [8.45, 2.211, 21.365], [4.574, 0.824, 16.686], [1.785, 0.462, 21.833], [7.044, 3.862, 19.698], [0.967, 0.411, 17.888], [7.829, 3.013, 17.482], [8.168, 5.643, 19.223], [0.67, 9.212, 21.553], [8.445, 5.714, 21.364], [2.209, 0.438, 19.667], [10.326, 2.131, 18.305], [1.929, 3.907, 19.596], [1.78, 7.461, 21.829], [5.872, 3.822, 17.662], [3.425, 2.336, 19.264], [7.505, 7.508, 19.757], [3.154, 0.467, 23.308], [9.294, 2.16, 16.204], [0.347, 7.457, 23.363], [3.194, 5.766, 19.079], [5.589, 7.463, 23.366], [4.143, 7.453, 15.4], [3.485, 0.05, 15.141], [8.408, 0.463, 23.326], [8.007, 9.759, 15.837], [4.444, 2.212, 22.938], [7.461, 0.538, 19.767], [3.193, 5.709, 21.346], [0.516, 6.539, 15.101], [1.781, 3.96, 21.83], [3.198, 9.223, 21.348], [4.409, 4.133, 19.137], [5.925, 9.215, 21.556], [8.439, 2.306, 19.238], [6.848, 5.646, 17.726], [3.15, 3.964, 23.304], [9.702, 2.208, 22.948], [0.665, 5.709, 21.548], [9.523, 4.073, 19.619], [8.404, 7.463, 23.321], [7.035, 3.963, 21.847], [0.347, 3.959, 23.365], [5.168, 1.871, 18.449], [3.197, 2.21, 21.347], [6.078, 0.04, 15.422], [3.151, 7.464, 23.298], [10.19, 9.385, 18.606], [8.309, 9.344, 19.143], [4.424, 7.329, 19.011], [9.699, 5.708, 22.947], [8.492, 0.935, 14.741], [8.404, 3.962, 23.321], [8.454, 9.22, 21.365], [0.42, 4.326, 18.227], [0.351, 0.46, 23.368], [0.475, 0.875, 16.01], [7.039, 0.464, 21.85], [7.506, 8.653, 17.464], [5.924, 2.213, 21.557], [7.034, 7.464, 21.848], [10.572, 4.293, 13.625], [1.571, 0.299, 14.252], [0.453, 7.6, 17.048], [9.69, 8.784, 15.37], [8.784, 4.323, 13.736], [5.418, 2.638, 15.978], [8.203, 5.994, 13.796], [2.014, 9.179, 17.518], [5.652, 5.53, 14.663], [4.794, 9.233, 13.97], [1.129, 4.926, 15.132], [0.292, 3.799, 16.258], [8.19, 3.442, 15.053], [1.8, 5.746, 17.622], [2.731, 1.632, 17.498], [8.122, 3.318, 12.473], [5.67, 7.523, 17.244], [2.861, 5.014, 14.831], [6.643, 1.982, 14.234], [9.746, 6.073, 18.076], [9.901, 7.681, 13.504]]}, "notes_on_the_results": {"known_limit": "Where our DFT code holds a lanthanide's 4f shell in the core, it uses pslibrary's PAW files with an added f projector. That projector was set by agreement with VASP, so a repeat in VASP isn't wholly independent. "}, "run_times": ["melt and quench of 2 cells with the learned potential PET-MAD, 64 runs (164 atoms): 2,226 to 5,604 s each on 4 vCPUs (AMD EPYC, Intel Xeon).", "r²SCAN relaxation in our DFT code, 128 runs (164 atoms): 126 to 999 s each on 16 vCPUs (AMD EPYC, Intel Xeon).", "HSE06 single point in our DFT code, 4 runs (164 atoms): 630 to 1,630 s each on 16 vCPUs (AMD EPYC, Intel Xeon)."]}